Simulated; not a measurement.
{"formula": "CaSiN2", "space_group": "Pbca", "property": "lattice thermal conductivity", "of": {"temperature_K": 300}, "method": {"name": "the phonons' Boltzmann equation with three-phonon, four-phonon and isotope scattering, and wave-like tunnelling between branches, on forces from r²SCAN", "program": "The DFT code, phono3py 4.13 and FourPhonon 1.3, with our own scripts for the force constants", "known_error": "In our test of r²SCAN near 300 K on 44 crystals that are bonded in three dimensions, it lay typically 13% above single crystals' measured values and 50% above polycrystals', and one in ten was off by a factor of 2."}, "notes": ["The conductivity is a mean over directions, for the perfect lattice as it is at 0 K, whether or not that survives to this temperature.", "The force constants were fitted to the forces in 36 randomly displaced supercells, with Born charges found by perturbation theory with r²SCAN.", "The strongest bonds set the cubic forces' share, which says little of a loosely held atom.", "The carriers' medians are weighted by the heat that each mode carries, and that of the free path needn't be the product of the other two. These medians follow whichever modes still carry the heat, so more scattering can raise them.", "Branches are counted from the lowest at each wavevector.", "The phonons' mesh has 63 wavevectors, and a listed mode's share of the heat is that of all its equivalent wavevectors together. The modes nearest Γ also stand for the longer waves that the mesh misses, so their shares, and those of the lowest frequencies, depend on the mesh.", "Tunnelling between branches is in the conductivity, and is left out of the shares of the heat and of the medians.", "An element's sites are numbered in the order in which the structure lists them.", "Wavevectors q are in the reciprocal axes of the conventional cell.", "The remaining notes are on the crystal's structure and ground state.", "A real form can lie above another if it is made at high pressure or temperature. DFT can also misrank two forms, as r²SCAN puts rutile above anatase, and hcp Co above bcc.", "The gap in r²SCAN is typically 20 to 30% too narrow, by our tests."], "caution": "Some of these results are doubtful; see the notes after them.", "values": {"conductivity_W_per_m_K": 3.3, "conductivity_by_axis_W_per_m_K": null, "isotopically_pure_conductivity_W_per_m_K": 3.3, "conductivity_in_100_nm_grains_W_per_m_K": 2.6, "frequency_below_which_heat_is_carried_in_100_nm_grains_cm-1": {"50%": 90, "90%": 495}, "percent_of_heat_by_the_lowest_three_branches_in_100_nm_grains": 38, "lattice_thermal_diffusivity_mm2_per_s": 1.4, "isochoric_heat_capacity_MJ_per_m3_K": 2.28, "heat_carriers": {"median_free_path_nm": 31, "median_speed_km_per_s": 4.4, "median_lifetime_ps": 6.2, "percent_of_heat_capacity_that_carries_half_the_heat": 0.22}, "frequency_below_which_heat_is_carried_cm-1": {"50%": 65, "90%": 414}, "percent_of_heat_by_frequency_cm-1": {"0 to 100": 67, "100 to 200": 12, "200 to 300": 5, "300 to 400": 5, "400 to 500": 4, "500 to 600": 4, "over 600": 3}, "percent_of_heat_by_branch": {"1": 22, "2": 32, "3": 1, "4": 8, "5": 3, "6": 1, "7 to 192": 35}, "modes_that_carry_the_most_heat": [{"branch": 1, "at": "q = (0, 0, 1/3)", "equivalent_wavevectors": 2, "frequency_cm-1": 46, "speed_km_per_s": 5.9, "lifetime_ps": 30, "percent_of_heat": 11.5}, {"branch": 2, "at": "q = (0, 0, 1/3)", "equivalent_wavevectors": 2, "frequency_cm-1": 46, "speed_km_per_s": 5.9, "lifetime_ps": 25, "percent_of_heat": 9.8}, {"branch": 2, "at": "q = (1/7, 0, 0)", "equivalent_wavevectors": 2, "frequency_cm-1": 57, "speed_km_per_s": 5.8, "lifetime_ps": 18, "percent_of_heat": 8.8}, {"branch": 2, "at": "q = (0, 1/3, 0)", "equivalent_wavevectors": 2, "frequency_cm-1": 65, "speed_km_per_s": 5.4, "lifetime_ps": 11, "percent_of_heat": 5.9}, {"branch": 4, "at": "q = (0, 0, 1/3)", "equivalent_wavevectors": 2, "frequency_cm-1": 71, "speed_km_per_s": 8.8, "lifetime_ps": 6.7, "percent_of_heat": 5.8}, {"branch": 2, "at": "q = (0, 1/3, 1/3)", "equivalent_wavevectors": 4, "frequency_cm-1": 65, "speed_km_per_s": 4.5, "lifetime_ps": 6.8, "percent_of_heat": 3.9}, {"branch": 1, "at": "q = (0, 1/3, 0)", "equivalent_wavevectors": 2, "frequency_cm-1": 41, "speed_km_per_s": 3.6, "lifetime_ps": 14, "percent_of_heat": 3.4}, {"branch": 1, "at": "q = (1/7, 0, 0)", "equivalent_wavevectors": 2, "frequency_cm-1": 36, "speed_km_per_s": 3.6, "lifetime_ps": 19, "percent_of_heat": 3.4}], "heat_capacity_weighted_anharmonic_linewidth_percent_of_frequency": 3.0, "cubic_forces_at_classical_thermal_displacements_percent_of_harmonic": 13, "four_phonon_percent_of_heat_carrying_phonons_scattering": 9, "tunnelling_percent_of_conductivity": 32}, "structure": {"cell": {"a": 5.121, "b": 10.196, "c": 14.788}, "sites": [["Ca", "8c", 0.1521, 0.2257, 0.1875], ["Ca", "8c", 0.241, 0.509, 0.5651], ["Si", "8c", 0.1837, 0.23, 0.4373], ["Si", "8c", 0.2272, 0.5163, 0.812], ["N", "8c", 0.0949, 0.5232, 0.2156], ["N", "8c", 0.1486, 0.7231, 0.0354], ["N", "8c", 0.1953, 0.5732, 0.4091], ["N", "8c", 0.2234, 0.1799, 0.8382]], "relaxed_in": "r²SCAN", "starting_structure": "a measured one from the Crystallography Open Database"}, "ground_state": {"method": "r²SCAN", "program": "dft", "energy_above_hull_meV_per_atom": 14, "magnetic_order": "none"}, "notes_on_the_results": {"notes": ["The values by direction aren't settled, since the mesh of phonons is too coarse for them.", "The conductivity would be 7% higher without four-phonon scattering, and unchanged in the relaxation-time approximation.", "Our own correction for the longest sound waves, which phono3py's mesh samples poorly, gives 15% of the conductivity.", "The grains' walls are taken to scatter every phonon. The conductivity in grains includes 1.1 W/(m K) of tunnelling, which was calculated again with the walls' scattering added to the modes' widths.", "Tunnelling isn't calculated again for the mean values without four-phonon scattering and with one isotope of each element, but is held at 1.0 W/(m K).", "By the fitted force constants, the lowest optical mode at Γ is 57 cm⁻¹, with 71% of its kinetic energy on Ca (47% on Ca1 and 24% on Ca2) and 27% on N (14% on N1); and the lowest mode of the waves that double the cell, at q = (1/2, 1/2, 1/2), is 51 cm⁻¹, with 74% of its kinetic energy on Ca (57% on Ca2 and 17% on Ca1) and 23% on N. A mode can be low because its atoms are heavy, so these shares needn't show which atom is held most loosely.", "A separate calculation of its harmonic spectrum, by frozen waves, found no imaginary mode at its own wavevectors.", "The remaining notes are on the crystal's structure and ground state.", "The crystal lies 14 meV per atom above another structure of this formula, one from our own calculations in space group P2_12_12_1."]}, "run_times": {"this_property": ["Drawing of randomly displaced supercells: 6 s on 4 vCPUs (AMD EPYC).", "r²SCAN single point, 40 runs: from 16 s (192 atoms, 2 k-points) to 65 s (192 atoms, 2×2×2 k-mesh) on 16 vCPUs (AMD EPYC), summing to 23 min.", "r²SCAN DFPT permittivity and Born charges with their ground state (64 atoms, 16 k-points, further k-points of its own for the field's response): 49 s on 16 vCPUs (AMD EPYC).", "phono3py and FourPhonon, phonon Boltzmann transport with three-phonon scattering and randomly sampled four-phonon processes, after a fit of force constants to given forces (64 atoms, 63 three-phonon q-points): 18 min on 16 vCPUs (Intel Xeon).", "Together these used 11 vCPU-hours."]}}